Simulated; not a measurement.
{"formula": "Mn3B7O13I", "space_group": "F-43c", "property": "piezoelectric response", "method": {"name": "r²SCAN+U (U = 1.7 eV on Mn), from the Berry phases and stresses of strained cells, the Born charges and the vibrations at Γ, at 0 K, with those charges from Berry phases, and with the electronic permittivity in HSE06, in its magnetic order and averaged over that order's domains", "program": "dft", "known_error": "In our tests of r²SCAN on three crystals like wurtzite, d₃₃ was 2 to 20% from the measured one, and a soft crystal's coefficients, or those whose electrons' and atoms' parts largely cancel, can be much further off; none of those tests was on a magnet."}, "notes": ["Perturbation theory here doesn't take r²SCAN with spin, so the electronic permittivity, on which k² and g rest in part, is HSE06's. In our tests HSE06's electronic permittivity was 5% below the measured one in MnO, and 7 to 25% below PBEsol+U's in four oxides.", "The coefficients are the independent ones of one structural domain, in Voigt's notation, with x along a and y in the plane of a and b. e is for a held strain, and d for a free crystal. Both change sign in the inverted crystal.", "The values leave out spin–orbit coupling.", "The remaining notes are on the crystal's structure and ground state.", "In our tests on oxides of divalent Mn or Ni, the gap in r²SCAN with a U was mostly too narrow, by up to 1.8 eV.", "r²SCAN+U can choose the wrong magnetic order, or give one to a crystal that really has none."], "structure": {"cell": {"a": 12.321}, "sites": [["Mn", "24c", 0, 0.25, 0.25], ["B", "24d", 0.25, 0, 0], ["B", "32e", 0.0794, 0.0794, 0.0794], ["O", "8a", 0, 0, 0], ["O", "96h", 0.022, 0.0938, 0.1798], ["I", "8b", 0.25, 0.25, 0.25]], "relaxed_in": "r²SCAN+U (U = 1.7 eV on Mn)", "starting_structure": "a calculated one from the Materials Project"}, "values": {"largest_longitudinal_e_C_per_m2": 0.84, "largest_longitudinal_d_pC_per_N": 5.6, "largest_shear_d_pC_per_N": 9.7, "size_of_hydrostatic_d_pC_per_N": 0.0, "largest_longitudinal_g_mV_m_per_N": 50.1, "largest_thickness_coupling_k2_percent": 2.5, "largest_shear_thickness_coupling_k2_percent": 6.3, "largest_clamped_film_e31f_C_per_m2": 0.92, "largest_harvesting_figure_GPa": 7.9, "e_C_per_m2": {"e14": 0.73}, "d_pC_per_N": {"d14": 9.7}, "elastic_constants_GPa": {"C11": 315, "C12": 82.2, "C44": 75.5}}, "ground_state": {"method": "r²SCAN+U", "program": "dft", "energy_above_hull_meV_per_atom": 0, "magnetic_order": "antiferromagnetic"}, "notes_on_the_results": {"notes": ["The longitudinal e is largest in size along [111], at +0.84 C/m². Of that, +0.20 comes from the electrons with the atoms held, and +0.64 from the atoms' shifts, to which the vibration at 214 cm⁻¹ (62% Mn and 31% O, by kinetic energy) gives +0.36.", "A plate's most nearly longitudinal thickness vibration has a coupling k² of up to 2.5%, with the plate's normal along [111]. Along it, the static permittivity with the cell held is 11.8, and the stiffness against stretching is 260 GPa. A shear thickness vibration's k² is up to 6.3%, with the normal along [110]. Its motion is along (x, y, z) = (0.00, 0.00, 1.00), with an e of 0.73 C/m² in size and a stiffness at zero field of 75.5 GPa. The static permittivity along that normal is 11.8.", "In a film that its substrate holds in the plane, the transverse coefficient e₃₁,f, which is the charge on its faces for a stretch in the plane, is up to 0.92 C/m² in size, with the film's normal along (x, y, z) = (0.40, 0.40, 0.82). With that normal, e₃₁,f is −0.92 C/m² for a stretch along (x, y, z) = (0.71, −0.71, 0.00), against −0.25 for one across that. Of the −0.92, −0.22 comes from the electrons with the atoms held, and −0.70 from the atoms' shifts, to which the vibration at 214 cm⁻¹ (62% Mn and 31% O, by kinetic energy) gives −0.39. The harvesting figure e₃₁,f²/ε is up to 7.9 GPa, with the normal along (x, y, z) = (0.40, 0.40, 0.82), where the film's relative permittivity is 12.2.", "In size, the largest longitudinal d is 5.6 pC/N, along [111]. The largest voltage coefficient g of a plate with electrodes on its faces, which is d over the free crystal's permittivity, both along its normal, is 50.1 mV m/N, along [111]. The largest shear coefficient of any cut is 9.7 pC/N in size, with the field along [001], and the shear in the plane normal to the field. The crystal isn't polar, so an equal pressure on all sides gives no polarisation.", "For comparison, the crystal was relaxed again and calculated wholly in PBEsol, with a U of 3.9 eV on Mn. Its volume there is 0.1% smaller. Its gap on the k-mesh is then 4.40 eV. That gives a largest longitudinal e of 0.90 C/m² and d of 6.4 pC/N. That relaxation, and any run in PBEsol with phonons or Berry phases, count in this record's times, but not in its values."]}, "run_times": {"this_property": ["r²SCAN+U finite-difference Γ-point phonons with their ground state (48 atoms, 3×3×3 k-mesh, spin-polarised): 38 min on 16 vCPUs (AMD EPYC).", "r²SCAN+U single point with Berry-phase polarisation, 54 runs (48 atoms, 3×3×3 k-mesh, spin-polarised): 17 to 67 s each on 16 vCPUs, summing to 29 min.", "HSE06 single point (48 atoms, 2×2×2 k-mesh, spin-polarised): 49 s on 16 vCPUs (AMD EPYC).", "HSE06 DFPT permittivity and Born charges with their ground state (48 atoms, 2×2×2 k-mesh, further k-points of its own for the field's response, spin-polarised): 13 min on 32 vCPUs (AMD EPYC).", "PBEsol+U single point, 2 runs (48 atoms, spin-polarised): 15 s (3×3×3 k-mesh) and 44 s (5×5×5 k-mesh) on 16 vCPUs (AMD EPYC).", "PBEsol+U relaxation (48 atoms, 3×3×3 k-mesh, spin-polarised, 6 steps): 25 s on 16 vCPUs (AMD EPYC).", "PBEsol+U single point with band energies, 2 runs (48 atoms, 5×5×5 k-mesh, spin-polarised): 69 s (bands at 31 k-points) and 85 s (bands at 43 k-points) on 16 vCPUs (AMD EPYC).", "PBEsol+U DFPT Γ-point phonons, permittivity and Born charges with their ground state (48 atoms, 3×3×3 k-mesh, further k-points of its own for the field's response, spin-polarised): 7.1 min on 16 vCPUs (AMD EPYC).", "PBEsol+U single point with Berry-phase polarisation, 5 runs (48 atoms, 3×3×3 k-mesh, spin-polarised): 18 to 29 s each on 16 vCPUs (AMD EPYC), summing to 2.0 min.", "Together these used 29 vCPU-hours."]}}